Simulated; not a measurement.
{"formula": "CuH2P2O7", "space_group": "C2/c", "property": "refractive index and optical absorption", "method": {"name": "r²SCAN+rVV10 by independent particles, moved to HSE06's gap, without excitons, local fields, phonons or spin–orbit coupling", "program": "dft", "known_error": "We have no test on magnets, and in our tests on 54 other crystals with direct gaps over 1.2 eV, it missed the refractive index measured below the gap by 3% on average."}, "notes": ["The onsets share the error of HSE06's gap. In our tests on nine magnetic oxides of copper, HSE06's gap was always wider than the measured one, by 1.4 eV on average.", "Coordinates of k are in the reciprocal axes of the conventional cell.", "The remaining notes are on the crystal's structure and ground state.", "Without a U, the gap in r²SCAN+rVV10 of a compound with moments on an open d shell can be several times too narrow.", "r²SCAN+rVV10 can choose the wrong magnetic order, or give one to a crystal that really has none."], "caution": "Some of these results are doubtful; see the notes after them.", "structure": {"cell": {"a": 13.135, "b": 4.72, "c": 8.449, "beta": 108.03}, "sites": [["Cu", "4a", 0, 0, 0], ["H", "8f", 0.2322, 0.1112, 0.1465], ["P", "8f", 0.1108, 0.3858, 0.308], ["O", "4e", 0, 0.5635, 0.25], ["O", "8f", 0.1142, 0.2053, 0.1608], ["O", "8f", 0.1125, 0.2213, 0.4615], ["O", "8f", 0.1907, 0.368, 0.8442]], "relaxed_in": "r²SCAN+rVV10", "starting_structure": "a calculated one from the Open Quantum Materials Database"}, "values": {"refractive_index_at_long_wavelengths": 1.62, "electronic_permittivity": 2.64, "refractive_index_at_589_nm": 1.64, "refractive_index_at_589_nm_by_polarisation": {"along b": 1.63, "at 31° from c": 1.63, "at 13° from a": 1.66}, "birefringence_at_long_wavelengths": 0.029, "birefringence_at_589_nm": 0.03, "abbe_number": 56, "onset_of_direct_absorption_at_1_per_μm_eV": 4.56, "onset_above_band_gap_eV": 0.02, "onset_of_direct_absorption_at_10_per_μm_eV": 4.61, "direct_absorption_at_589_nm_per_μm": 0, "efficiency_of_an_ideal_solar_cell_0.5_μm_thick_by_direct_absorption_percent": 0.0}, "ground_state": {"method": "r²SCAN+rVV10", "program": "dft", "energy_above_hull_meV_per_atom": 14, "magnetic_order": "antiferromagnetic"}, "notes_on_the_results": {"notes": ["Every transition is moved up by 2.43 eV, which makes the least direct gap 4.56 eV, as in HSE06. The band gap in HSE06 is 4.54 eV, and without phonons nothing is absorbed between the two.", "The transition across r²SCAN+rVV10's least direct gap, at the zone-boundary point k = (0.5, 0.5, −0.5), is weak: its Kane energy 2|p|²/m is 0.05 eV, as a mean over polarisations. No transition at that point up to 3.0 eV higher has a mean Kane energy of 1 eV. But absorption is strong just above that gap, so the transition across the least direct gap doesn't describe the edge.", "Some polarisation reaches 1 per μm at 4.56 eV, and at 5.20 eV all of them do, a spread of 0.64 eV. The first polarisation lies along c and the last at 32° from a, 74° apart. In between, the strongest absorption falls back to 0.59 per μm, at 5.00 eV.", "Up to 12 eV, the mean ε₂, smoothed by 0.1 eV, has peaks of 1.9 at 6.3 eV and 0.34 at 8.9 eV.", "The shift exceeds the gap that it corrects, so the strength of the absorption near the edge is uncertain. Where that absorption is strong, the index is uncertain too, even at long wavelengths. In a magnet one shift for all transitions is crude, and those within an ion's own shell, which colour many such crystals, are missing. Local fields would lower the index and the absorption most for light polarised perpendicular to its chains."]}, "run_times": {"this_property": ["HSE06 single point with band energies (24 atoms, 36 k-points, bands at 4 k-points, spin-polarised): 62 s on 16 vCPUs (Intel Xeon).", "r²SCAN+rVV10 single point with independent-particle optics (24 atoms, 192 k-points, 133 bands, k·p interpolation between the k-points, spin-polarised): 2.4 min on 16 vCPUs (Intel Xeon).", "r²SCAN+rVV10 single point with independent-particle optics (24 atoms, 192 k-points, 1 k-point for the optics, 32 empty bands, spin-polarised): 44 s on 16 vCPUs (AMD EPYC).", "Together these used 67 vCPU-minutes."]}}